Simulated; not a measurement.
{"material": "4 layers of WSe₂, stacked as AbA CaC AcA CbC", "series": ["4 layers of WSe₂: the stacking changes"], "method": "Plane-wave PAW DFT in VASP, with static nuclei and a dipole correction, for a free-standing stack. It's relaxed in r²SCAN+rVV10 at 380 eV and 12×12 k-points, and again in each of rev-vdW-DF2, optB86b-vdW and LDA, on that method's own lattice. The lattice is the lone layer's. HSE06-D3(BJ) gives single points on the r²SCAN+rVV10 structures, at 350 eV and 6×6 k-points. Levels are generalised Kohn–Sham ones, on the mesh and the lines of symmetry, or for HSE06 on its mesh and at the main method's edges and valleys. Spin–orbit coupling is left out unless it's named, and starts with spin were tried in r²SCAN+rVV10. Each layer's type of structure is assumed, and it may never have been made in that form. The stacking is chosen, and keeps its threefold symmetry. It needn't be the lowest. The FFT grids are set by hand, so that compared runs share them, and VASP warns wherever one is under its accurate size.", "definitions": "A stacking's letters are its planes' sites from the bottom, with capitals for the anions and a space between layers. Two layers are parallel if the sites run the same way from the first plane of each to its second. The binding energy is against the layers alone on the same lattice, per area of one interface, and a spacing is between the facing planes of atoms. The potential's step is the electrostatic potential in the vacuum above less that below, and so is positive where the dipole points up. An electron's vacuum level is that much higher below than above. The polarisation is the dipole per area, which is ε₀ times the step. The moved electrons are those that cross the middle of a gap as the layers are put together.", "known_errors": ["Against measurements, r²SCAN+rVV10's mean absolute error, as a share of their mean, is 16% for the steps of BN's and four dichalcogenides' parallel stacks of 2 to 6 layers (chiefly Wang et al., arXiv:2108.07659, and Cao et al., arXiv:2407.20303; 14 values, mostly too low; 18% in changes between like cases, with 13 of 16 the right way; mark met); 0.3% for hexagonal layers' lattice constants, against their bulk crystals' (11 values, mostly too high; 2.2% in changes between like cases, with 53 of 53 the right way; mark met); 1.6% for the distances between layers' middles, against their bulk crystals' (13 values, mostly too high; 3.4% in changes between like cases, with 67 of 67 the right way; mark met). The marks are our own, and were set beforehand.", "r²SCAN+rVV10's steps are 10% off measured ones in bilayers and 20% in thicker stacks, for BN and dichalcogenides. It puts MoS₂'s above those of WS₂, MoSe₂ and WSe₂, where the one study of all four puts it lowest.", "The LDA has no long-range dispersion. Its binding energies in an early sample of bilayers differ from r²SCAN+rVV10's by 34% (144 cases, mostly below, and 50% at worst).", "Band edges and gaps weren't checked against measurements. These methods' gaps, HSE06's included, are usually under a free layer's quasiparticle gap."], "layers": [{"layer": "WSe₂", "structure": "trigonal prismatic (H)", "r²SCAN+rVV10": {"own_lattice_constant_A": 3.303, "strain_percent": 0.0, "size_of_its_own_step_V": 0.0}}], "each_layer_against_the_one_below": ["parallel", "antiparallel", "parallel"], "lattice_constant_A": {"r²SCAN+rVV10": 3.303, "rev-vdW-DF2": 3.299, "optB86b-vdW": 3.297, "LDA": 3.252}, "binding_energy_meV_per_A2": {"r²SCAN+rVV10": 22.03, "LDA": 12.77}, "spacings_from_the_bottom_A": {"r²SCAN+rVV10": [3.279, 3.26, 3.279], "rev-vdW-DF2": [3.185, 3.177, 3.185], "optB86b-vdW": [3.2, 3.19, 3.2], "LDA": [3.084, 3.072, 3.084]}, "potential's_step_mV": {"r²SCAN+rVV10": 0.0, "rev-vdW-DF2": 0.0, "optB86b-vdW": 0.0, "LDA": 0.0, "HSE06-D3(BJ)": 0.1}, "methods_agree_on_its_sign": "too small to tell", "polarisation_pC_per_m": {"r²SCAN+rVV10": 0.0, "rev-vdW-DF2": 0.0, "optB86b-vdW": 0.0, "LDA": 0.0, "HSE06-D3(BJ)": 0.001}, "rise_of_the_mean_potential_at_the_atoms_from_each_layer_to_the_next_mV": {"r²SCAN+rVV10": [53.8, 0.0, -53.8], "rev-vdW-DF2": [61.3, 0.0, -61.3], "rev-vdW-DF2 with spin–orbit coupling": [60.2, 0.0, -60.2], "optB86b-vdW": [57.5, 0.0, -57.5], "LDA": [76.6, 0.0, -76.6], "HSE06": [51.4, 0.0, -51.4]}, "electrons_moved_up_across_each_gap_1e12_per_cm2": {"r²SCAN+rVV10": [-1.48, 0.0, 1.48]}, "gap_eV": {"r²SCAN+rVV10": 1.275, "rev-vdW-DF2": 1.084, "rev-vdW-DF2 with spin–orbit coupling": 0.981, "optB86b-vdW": 1.11, "LDA": 1.003, "HSE06": 1.67}, "valence_and_conduction_edges_against_the_vacuum_above_eV": {"r²SCAN+rVV10": [-5.125, -3.85], "rev-vdW-DF2": [-5.148, -4.064], "rev-vdW-DF2 with spin–orbit coupling": [-5.085, -4.104], "optB86b-vdW": [-5.11, -4.0], "LDA": [-5.137, -4.134], "HSE06": [-5.299, -3.629]}, "their_places": {"r²SCAN+rVV10": ["Γ, with 12%, 38%, 38% and 12% on the layers from the bottom", "0.53 of the way from Γ to K, with 10%, 40%, 40% and 10% on the layers from the bottom"], "rev-vdW-DF2 with spin–orbit coupling": ["K, with 49%, 1%, 1% and 49% on the layers from the bottom", "0.56 of the way from Γ to K, with 12%, 38%, 38% and 12% on the layers from the bottom"], "HSE06": ["Γ, with 11%, 39%, 39% and 11% on the layers from the bottom", "0.53 of the way from Γ to K, with 11%, 39%, 39% and 11% on the layers from the bottom"]}, "r²SCAN+rVV10_structure": {"cell_A": [[2.8606, -1.6516, 0.0], [2.8606, 1.6516, 0.0], [0.0, 0.0, 37.0]], "fractional_positions": {"Se": "0.0000 0.0000 0.1870; 0.0000 0.0000 0.2772; 0.6667 0.6667 0.3658; 0.6667 0.6667 0.4559; 0.0000 0.0000 0.5441; 0.0000 0.0000 0.6342; 0.6667 0.6667 0.7228; 0.6667 0.6667 0.8130", "W": "0.3333 0.3333 0.2321; 0.0000 0.0000 0.4109; 0.6667 0.6667 0.5891; 0.3333 0.3333 0.7679"}}, "run_times": ["r²SCAN+rVV10 relaxation in VASP, 3 runs (3 atoms): 64 to 145 s each on 8 vCPUs (AMD EPYC).", "r²SCAN+rVV10 relaxation in VASP (12 atoms): 369 s on 16 vCPUs (AMD EPYC).", "r²SCAN+rVV10 single point and bands in VASP (12 atoms): 230 s on 32 vCPUs (AMD EPYC).", "rev-vdW-DF2 relaxation in VASP, 3 runs (3 to 12 atoms): 63 to 304 s each on 8 vCPUs (AMD EPYC).", "rev-vdW-DF2 single point and bands in VASP (12 atoms): 131 s on 16 vCPUs (AMD EPYC).", "rev-vdW-DF2 single point and bands with spin–orbit coupling in VASP (12 atoms): 516 s on 32 vCPUs (AMD EPYC).", "optB86b-vdW relaxation in VASP, 3 runs (3 to 12 atoms): 81 to 305 s each on 8 vCPUs (AMD EPYC, Intel Xeon).", "optB86b-vdW single point and bands in VASP (12 atoms): 125 s on 16 vCPUs (AMD EPYC).", "LDA relaxation in VASP, 3 runs (3 to 12 atoms): 29 to 266 s each on 8 vCPUs (AMD EPYC, Intel Xeon).", "LDA single point and bands in VASP (12 atoms): 91 s on 16 vCPUs (Intel Xeon).", "r²SCAN+rVV10 single points with spin in VASP (12 atoms): 680 s on 16 vCPUs (AMD EPYC).", "r²SCAN+rVV10 single points of the layers, together and alone, in VASP (12 atoms): 417 s on 16 vCPUs (AMD EPYC).", "HSE06-D3(BJ) single point in VASP (12 atoms): 1,397 s on 32 vCPUs (AMD EPYC)."]}